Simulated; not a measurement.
{"formula": "Pt5B", "space_group": "P2_1/c", "property": "relaxed structure and formation energy", "method": {"name": "r²SCAN", "program": "our DFT code", "known_error": "On alloys and other crystals with few anions or none in our tests, it missed measured formation enthalpies by 0.05 eV per atom and volumes by 1.5% on average. Its competing phases and elements may have used any of our builds. Put on one zero, their energies agreed within 0.13 meV per atom in nine of ten, but about one magnetic run in fifty ended in another state."}, "notes": ["A learned potential took the relaxation's first steps, and DFT finished it. No distortion of lower symmetry was looked for, except any that an order of spins or orbitals brings, so the crystal may be unstable against one.", "The values with spin–orbit coupling rest on a further run, with no atom moved. All the others leave it out. In our tests on six compounds, our DFT code and VASP differed by 0.01 eV per atom on average in the coupling's effect on the formation energy.", "The hull is built from a list of measured and predicted phases of these elements, in the same method. Most of those were relaxed by a learned potential and then loosely by DFT, which in a few left the potential's cell as it was.", "In our tests the cohesive energies of 22 transition metals missed by 0.4 eV per atom on average, and a compound carries its elements' errors in proportion.", "The states at the Fermi level are averaged over about 0.1 eV.", "A label such as Pt1 counts that element's sites, in the structure's order.", "The formation energy is relative to fcc Pt and α-rhombohedral B.", "Our list of phases has no other structure of this formula, so none was compared."], "structure": {"cell": {"a": 6.335, "b": 8.381, "c": 8.982, "beta": 134.29}, "sites": [["Pt", "4e", 0.0023, 0.1262, 0.2428], ["Pt", "4e", 0.202, 0.6167, 0.6508], ["Pt", "4e", 0.2073, 0.1254, 0.6531], ["Pt", "4e", 0.3792, 0.1256, 0.0344], ["Pt", "4e", 0.4116, 0.626, 0.048], ["B", "4e", 0.2153, 0.6337, 0.1599]], "relaxed_in": "r²SCAN", "before_relaxation": {"source": "a guess, made by putting other elements into another crystal's structure, and relaxing or resizing it with learned potentials", "space_group": "P2_1/c", "cell": {"a": 6.418, "b": 8.236, "c": 9.103, "beta": 134.58}, "sites": [["Pt", "4e", 0.0021, 0.1265, 0.2445], ["Pt", "4e", 0.204, 0.6138, 0.652], ["Pt", "4e", 0.2064, 0.1289, 0.6518], ["Pt", "4e", 0.3807, 0.1252, 0.0343], ["Pt", "4e", 0.4069, 0.6263, 0.0464], ["B", "4e", 0.2154, 0.6325, 0.1607]]}}, "values": {"formation_energy_eV_per_atom": -0.114, "energy_above_hull_meV_per_atom": 45, "cohesive_energy_eV_per_atom": 5.88, "band_gap_eV": 0.0, "states_at_fermi_level_per_eV_per_atom": 0.7, "unenhanced_sommerfeld_coefficient_mJ_per_K2_per_mol_of_atoms": 1.66, "density_g_per_cm3": 19.19, "volume_Å3_per_atom": 14.22, "magnetic_order": "none", "formation_energy_with_spin_orbit_eV_per_atom": -0.091, "band_gap_with_spin_orbit_eV": 0.0, "states_at_fermi_level_with_spin_orbit_per_eV_per_atom": 0.65, "dimensions_of_bonding": 3, "is_polar": false, "nearest_neighbours_Å": {"Pt–B": 2.07}, "neighbours": {"Pt1": "1 B at 2.09 Å and 12 Pt at 2.75 to 2.99 Å", "Pt2": "1 B at 2.09 Å and 12 Pt at 2.79 to 3.04 Å", "Pt3": "2 B at 2.14 and 2.17 Å (93° apart) and 12 Pt at 2.78 to 2.99 Å", "Pt4": "1 B at 2.07 Å and 12 Pt at 2.78 to 3.04 Å", "Pt5": "1 B at 2.07 Å and 12 Pt at 2.75 to 3.00 Å", "B": "6 Pt at 2.07 to 2.17 Å [BPt₆ octahedron, angles 87 to 94°]"}, "lowest_mixture_of_other_formulas": [{"formula": "Pt3B", "space_group": "P222_1", "share_of_atoms": 0.667, "formation_energy_eV_per_atom": -0.238, "structure_is_by_analogy": true}, {"formula": "Pt", "share_of_atoms": 0.333}], "energy_above_that_mixture_meV_per_atom": 45}, "notes_on_the_results": {"notes": ["The relaxed crystal is itself among the listed phases, one built by analogy with a form of Pd₅B.", "No lower state came from starting with parallel or opposed spins."]}, "run_times": {"relaxation_and_ground_state": ["The learned potential PET-MAD, first guess at the structure, which DFT may not use (24 atoms): 13 s on 4 vCPUs (AMD EPYC).", "Our DFT code, r²SCAN single point, 16 runs: from 11 s (24 atoms, 96 k-points, light settings) to 36 s (24 atoms, 96 k-points, spin-polarised, light settings) on 16 vCPUs (AMD EPYC), summing to 6.8 min.", "Our DFT code, r²SCAN relaxation, 2 runs (24 atoms): 28 s (108 k-points, 6 steps) and 61 s (256 k-points, 7 steps) on 16 vCPUs (AMD EPYC).", "Our DFT code, r²SCAN single point with band energies (24 atoms, 144 k-points, bands at 220 k-points): 52 s on 16 vCPUs (AMD EPYC).", "Our DFT code, r²SCAN single point with density of states (24 atoms, 60 k-points, 480-point k-mesh for the density of states): 34 s on 16 vCPUs (AMD EPYC).", "Our DFT code, r²SCAN+SOC single point with density of states (24 atoms, 60 k-points, 480-point k-mesh for the density of states): 1.9 min on 16 vCPUs (AMD EPYC).", "Together these used 3.1 vCPU-hours."]}}